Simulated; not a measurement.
{"material": "Na on AlGaN₂(10-10)", "family": "contacts to nitride semiconductors", "design": {"semiconductor": "AlGaN2", "face": "(10-10)", "contact": "Na"}, "name": "Na on AlGaN₂(10-10)", "semiconductor": "AlGaN2", "semiconductor_face": "(10-10)", "contact": "Na", "contact_structure": "bcc", "contact_space_group": "Im-3m", "spin": "none, so any magnetic order is left out", "terminating_element": null, "segregated_element": null, "method": "Periodic cells of alternating semiconductor and contact, each with two interfaces and its own orientation of the contact, which takes the strain. The learned potential PET-MAD chose each cell's endings and arrangement. Our DFT code then relaxed all but the semiconductor's middle in r²SCAN (PAW, 480 eV). A barrier joins r²SCAN's Fermi level to the bulk's HSE06 band edges through the electrostatic potential in that middle, with spin–orbit coupling in the valence edge. It is the named face's, and the interface energy is the mean of that face's and the opposite one's. The interface energy is against the bulk semiconductor and the strained contact, whose strain energy is the learned potential's, at the chemical potentials given, which are in the middle of any range that is left free, and against the pure element for any added atoms. That with no reservoir has each cell at the potentials that favour it least, of those that the two crystals allow with the difference between the two mixed elements held as given. A relaxation has settled once its forces are under 0.12 eV/Å and the next step promises under 0.03 eV, or once they are under 0.35 eV/Å and two steps have gained under 0.03 eV.", "check_against_measurements": {"summary": "This method failed its comparison with measurements on such contacts. Against published electron barriers of 13 contacts on GaN and AlN, it was 1.16 eV off (root mean square), though studies of n-type and p-type layers differ by more than that among themselves. Within one study, the difference between two contacts was 1.00 eV off, which is worse than the 0.42 eV of predicting none. AlGaN₂, BN, most compounds and interface energies are unchecked. That comparison came before the search was made to favour stoichiometric faces, and a rerun of most of its cases was still worse than predicting none. The calculated gaps of GaN and AlN are 3.15 and 5.61 eV, against a measured 3.43 (Liu et al., MRS Proceedings) and 6.02 (Physical Review B 82, 075208, 2010). So these values are this method's, and aren't known to be a real contact's.", "properties": {}}, "notes": ["this face is nonpolar, but the ordered crystal's two sides differ, so the barrier is one side's, and is rough, as the potential's slope in the semiconductor's middle is followed in a straight line to the face", "every interface is clean and at 0 K; the search lets the outer 3 to 4 Å of each crystal mix, which for a reactive metal can take up most or all of the contact, as that may be only 11 Å thick", "the search is short and can miss the lowest arrangement, and the barriers have no image lowering or band bending", "the k-mesh is shifted to leave out the zone's centre, so states at a band's very edge aren't sampled; a negative barrier means that the Fermi level lies in the band, and its size is rough", "VASP supplied the band edges' small steps from the k-mesh to the true extrema, and the spin–orbit shift", "the two mixed elements' chemical potentials differ as the energies of formation of AlN and GaN do, or as nearly as the contact allows", "in choosing the cells, any more or less N than a stoichiometric face has was priced at whichever end of the semiconductor's range of chemical potentials favours it least", "AlGaN₂ is an ordered crystal, which stands for the alloy with equal parts"], "electron_barrier_eV": 1.63, "hole_barrier_eV": 2.55, "hse06_band_gap_eV": 4.18, "interface_energy_J_per_m2": 1.3, "interface_energy_with_no_reservoir_J_per_m2": 1.38, "values_are": "means over the cells", "cells_without_a_result": 0, "barrier_standard_error_eV": 0.16, "barrier_standard_error_is": "from the 0.27 eV by which such a contact's cells usually scatter", "chemical_potentials_against_the_elements_eV": {"Al": -2.6, "Ga": -0.65, "N": -0.65, "Na": 0.0}, "cells": [{"contact_face": "(110)", "contact_strains_percent": [5.3, -3.4], "area_angstrom2": 64.1, "formula": "Al35Ga36N72Na24", "electron_barrier_eV": 1.75, "hole_barrier_eV": 2.43, "interface_energy_J_per_m2": 1.25, "rough_electron_barrier_at_the_opposite_face_eV": 2.14, "k_mesh": [4, 4, 1], "largest_force_eV_per_angstrom": 0.108, "relaxation_settled": true, "thickest_mixed_layer_angstrom": 0.0, "contact_atoms": 24, "contact_atoms_over_3.6_angstrom_from_the_semiconductors": 15, "structure_from_the_learned_potential": {"lattice_angstrom": [[-6.291, 0.0, 0.0], [-3.145, -10.195, 0.0], [1.536, 0.555, 38.695]], "species": ["Na", "Na", "Na", "Na", "Na", "N", "N", "N", "N", "Al", "Al", "Al", "Ga", "Ga", "Ga", "Ga", "N", "N", "N", "N", "N", "N", "Al", "Al", "N", "N", "Al", "Al", "Ga", "Ga", "N", "Ga", "N", "Ga", "N", "N", "Al", "N", "Al", "N", "Al", "N", "Al", "N", "Ga", "N", "Ga", "N", "Ga", "N", "Ga", "N", "Al", "N", "Al", "N", "Al", "N", "Al", "N", "Ga", "N", "Ga", "N", "Ga", "N", "Ga", "N", "Al", "N", "Al", "N", "Al", "N", "Al", "N", "Ga", "N", "Ga", "N", "Ga", "N", "Ga", "N", "Al", "N", "Al", "N", "Al", "N", "Al", "N", "Ga", "N", "Ga", "N", "Ga", "N", "Ga", "N", "Al", "N", "Al", "N", "Al", "N", "Al", "N", "Ga", "N", "Ga", "N", "Ga", "N", "Ga", "N", "Al", "Al", "Al", "Al", "N", "N", "N", "N", "Ga", "Ga", "N", "N", "N", "N", "Ga", "Ga", "Al", "Al", "Al", "Al", "N", "N", "N", "N", "Ga", "Ga", "Ga", "N", "N", "N", "N", "Ga", "Na", "Na", "Na", "Na", "Na", "Na", "Na", "Na", "Na", "Na", "Na", "Na", "Na", "Na", "Na", "Na", "Na", "Na", "Na"], "cartesian_positions_angstrom": [[-4.668, -2.606, -13.353], [-1.623, -2.615, -13.352], [-4.729, -6.982, -13.279], [-7.852, -6.977, -13.279], [-6.294, -0.117, -11.772], [-6.291, -2.821, -11.65], [-3.146, -1.922, -11.509], [-3.146, -7.02, -11.496], [-6.291, -6.734, -11.476], [-6.292, -4.852, -11.097], [-3.147, -0.146, -11.014], [-3.147, -5.345, -10.856], [-4.779, -7.644, -10.535], [-7.803, -7.644, -10.536], [-4.704, -2.603, -10.51], [-1.588, -2.602, -10.51], [-7.785, -9.55, -10.444], [-4.802, -9.548, -10.443], [-1.652, -4.544, -10.287], [-4.641, -4.545, -10.287], [-4.727, -1.875, -8.71], [-1.565, -1.875, -8.71], [-4.732, 0.045, -8.666], [-1.559, 0.045, -8.666], [-4.719, -6.997, -8.652], [-7.864, -6.997, -8.652], [-7.862, -5.121, -8.494], [-4.72, -5.121, -8.494], [-3.146, -2.527, -7.753], [-6.291, -2.524, -7.748], [-3.146, -9.618, -7.727], [-3.146, -7.663, -7.739], [-6.292, -9.63, -7.712], [-6.291, -7.675, -7.733], [-6.291, -4.499, -7.673], [-3.146, -4.504, -7.656], [-3.145, -5.094, -5.865], [-3.146, -6.988, -5.913], [-6.29, -5.092, -5.868], [-6.291, -6.985, -5.914], [-3.145, -10.181, -5.906], [-6.291, -1.884, -5.922], [-6.29, -10.187, -5.904], [-3.146, -1.889, -5.924], [-4.718, -7.645, -4.994], [-4.718, -9.611, -4.994], [-7.864, -7.645, -4.994], [-7.864, -9.611, -4.994], [-1.573, -2.548, -4.994], [-1.573, -4.514, -4.994], [-4.718, -2.548, -4.994], [-4.718, -4.514, -4.994], [-1.573, -5.086, -3.178], [-7.864, -6.978, -3.178], [-4.718, -5.086, -3.178], [-4.718, -6.978, -3.178], [-7.864, -10.184, -3.178], [-4.718, -1.881, -3.178], [-4.718, -10.184, -3.178], [-1.573, -1.881, -3.178], [-3.145, -7.645, -2.27], [-3.145, -9.611, -2.27], [-6.291, -7.645, -2.27], [-6.291, -9.611, -2.27], [-6.291, -2.548, -2.27], [-6.291, -4.514, -2.27], [-3.145, -2.548, -2.27], [-3.145, -4.514, -2.27], [-6.291, -5.086, -0.454], [-6.291, -6.978, -0.454], [-3.145, -5.086, -0.454], [-3.145, -6.978, -0.454], [-6.291, -10.184, -0.454], [-3.145, -1.881, -0.454], [-3.145, -10.184, -0.454], [-6.291, -1.881, -0.454], [-7.864, -7.645, 0.454], [-7.864, -9.611, 0.454], [-4.718, -7.645, 0.454], [-4.718, -9.611, 0.454], [-4.718, -2.548, 0.454], [-4.718, -4.514, 0.454], [-1.573, -2.548, 0.454], [-1.573, -4.514, 0.454], [-4.718, -5.086, 2.27], [-4.718, -6.978, 2.27], [-1.573, -5.086, 2.27], [-7.864, -6.978, 2.27], [-4.718, -10.184, 2.27], [-1.573, -1.881, 2.27], [-7.864, -10.184, 2.27], [-4.718, -1.881, 2.27], [-6.291, -7.645, 3.178], [-6.291, -9.611, 3.178], [-3.145, -7.645, 3.178], [-3.145, -9.611, 3.178], [-3.145, -2.548, 3.178], [-3.145, -4.514, 3.178], [-6.291, -2.548, 3.178], [-6.291, -4.514, 3.178], [-3.145, -5.086, 4.994], [-3.145, -6.978, 4.994], [-6.291, -5.086, 4.994], [-6.291, -6.978, 4.994], [-3.145, -10.184, 4.994], [-6.291, -1.881, 4.994], [-6.291, -10.184, 4.994], [-3.145, -1.881, 4.994], [-4.718, -7.644, 5.894], [-4.718, -9.605, 5.904], [-7.864, -7.648, 5.882], [-7.864, -9.611, 5.908], [-1.572, -2.547, 5.881], [-1.573, -4.508, 5.902], [-4.718, -2.548, 5.894], [-4.719, -4.512, 5.906], [-7.862, -5.08, 7.699], [-4.718, -5.088, 7.704], [-4.718, 0.01, 7.709], [-1.572, 0.021, 7.704], [-7.864, -6.973, 7.72], [-1.572, -1.874, 7.721], [-4.719, -1.886, 7.747], [-4.718, -6.985, 7.747], [-3.124, -2.556, 8.6], [-6.312, -2.559, 8.603], [-3.146, -4.514, 8.608], [-6.29, -4.517, 8.612], [-6.291, -9.616, 8.619], [-3.145, -9.615, 8.621], [-6.312, -7.658, 8.601], [-3.124, -7.658, 8.602], [-3.121, -5.083, 10.414], [-6.312, -5.092, 10.422], [-3.16, 0.01, 10.433], [-6.274, 0.008, 10.435], [-6.32, -6.985, 10.491], [-3.12, -1.887, 10.496], [-6.316, -1.888, 10.496], [-3.118, -6.98, 10.497], [-4.72, -7.777, 11.064], [-4.717, -2.687, 11.074], [-1.575, -2.624, 11.44], [-1.573, -4.528, 11.318], [-4.717, -4.53, 11.329], [-4.719, -9.613, 11.331], [-7.864, -9.64, 11.345], [-7.861, -7.721, 11.458], [-3.117, -5.121, 13.165], [-6.309, -4.837, 13.197], [-6.294, -9.987, 13.215], [-3.148, -9.936, 13.22], [-4.667, -8.824, 16.48], [-4.764, -1.087, 16.397], [-1.625, -2.523, 15.34], [-4.707, -5.034, 16.539], [-7.79, -7.292, 15.415], [-1.573, -0.842, 19.238], [-4.717, -2.914, 19.427], [-1.565, -4.9, 18.7], [-4.721, -6.993, 19.689], [-7.845, -8.86, 18.935], [-1.612, -3.048, 22.039], [-4.758, -4.711, 22.479], [-7.893, -6.912, 21.976], [-4.754, -9.075, 22.841], [-4.753, -0.635, 22.122]]}, "structure_relaxed_in_r2scan": {"lattice_angstrom": [[-6.291, 0.0, 0.0], [-3.145, -10.195, 0.0], [1.541, 0.507, 38.575]], "species": ["Na", "Na", "Na", "Na", "Na", "N", "N", "N", "N", "Al", "Al", "Al", "Ga", "Ga", "Ga", "Ga", "N", "N", "N", "N", "N", "N", "Al", "Al", "N", "N", "Al", "Al", "Ga", "Ga", "N", "Ga", "N", "Ga", "N", "N", "Al", "N", "Al", "N", "Al", "N", "Al", "N", "Ga", "N", "Ga", "N", "Ga", "N", "Ga", "N", "Al", "N", "Al", "N", "Al", "N", "Al", "N", "Ga", "N", "Ga", "N", "Ga", "N", "Ga", "N", "Al", "N", "Al", "N", "Al", "N", "Al", "N", "Ga", "N", "Ga", "N", "Ga", "N", "Ga", "N", "Al", "N", "Al", "N", "Al", "N", "Al", "N", "Ga", "N", "Ga", "N", "Ga", "N", "Ga", "N", "Al", "N", "Al", "N", "Al", "N", "Al", "N", "Ga", "N", "Ga", "N", "Ga", "N", "Ga", "N", "Al", "Al", "Al", "Al", "N", "N", "N", "N", "Ga", "Ga", "N", "N", "N", "N", "Ga", "Ga", "Al", "Al", "Al", "Al", "N", "N", "N", "N", "Ga", "Ga", "Ga", "N", "N", "N", "N", "Ga", "Na", "Na", "Na", "Na", "Na", "Na", "Na", "Na", "Na", "Na", "Na", "Na", "Na", "Na", "Na", "Na", "Na", "Na", "Na"], "cartesian_positions_angstrom": [[-4.682, -2.531, -13.39], [-1.61, -2.534, -13.389], [-4.722, -7.034, -13.315], [-7.859, -7.035, -13.315], [-6.291, -0.049, -11.815], [-6.291, -2.803, -11.647], [-3.145, -1.914, -11.502], [-3.145, -7.022, -11.487], [-6.291, -6.737, -11.473], [-6.291, -4.849, -11.125], [-3.145, -0.137, -11.023], [-3.145, -5.324, -10.91], [-4.781, -7.634, -10.536], [-7.8, -7.634, -10.536], [-4.706, -2.596, -10.523], [-1.585, -2.595, -10.522], [-7.781, -9.543, -10.429], [-4.801, -9.544, -10.429], [-1.65, -4.542, -10.292], [-4.641, -4.542, -10.292], [-4.727, -1.873, -8.702], [-1.564, -1.873, -8.702], [-4.734, 0.044, -8.664], [-1.557, 0.044, -8.664], [-4.719, -6.993, -8.641], [-7.863, -6.993, -8.641], [-7.865, -5.116, -8.509], [-4.717, -5.116, -8.509], [-3.145, -2.528, -7.76], [-6.291, -2.525, -7.754], [-3.145, -9.614, -7.716], [-3.145, -7.662, -7.742], [-6.291, -9.628, -7.704], [-6.291, -7.675, -7.736], [-6.291, -4.497, -7.676], [-3.145, -4.5, -7.655], [-3.145, -5.093, -5.872], [-3.145, -6.987, -5.907], [-6.291, -5.092, -5.879], [-6.291, -6.984, -5.907], [-3.145, -10.184, -5.909], [-6.291, -1.887, -5.916], [-6.291, -10.188, -5.908], [-3.145, -1.89, -5.919], [-4.718, -7.645, -4.994], [-4.718, -9.611, -4.994], [-7.864, -7.645, -4.994], [-7.864, -9.611, -4.994], [-1.573, -2.548, -4.994], [-1.573, -4.514, -4.994], [-4.718, -2.548, -4.994], [-4.718, -4.514, -4.994], [-1.573, -5.086, -3.178], [-7.864, -6.978, -3.178], [-4.718, -5.086, -3.178], [-4.718, -6.978, -3.178], [-7.864, -10.184, -3.178], [-4.718, -1.881, -3.178], [-4.718, -10.184, -3.178], [-1.573, -1.881, -3.178], [-3.145, -7.645, -2.27], [-3.145, -9.611, -2.27], [-6.291, -7.645, -2.27], [-6.291, -9.611, -2.27], [-6.291, -2.548, -2.27], [-6.291, -4.514, -2.27], [-3.145, -2.548, -2.27], [-3.145, -4.514, -2.27], [-6.291, -5.086, -0.454], [-6.291, -6.978, -0.454], [-3.145, -5.086, -0.454], [-3.145, -6.978, -0.454], [-6.291, -10.184, -0.454], [-3.145, -1.881, -0.454], [-3.145, -10.184, -0.454], [-6.291, -1.881, -0.454], [-7.864, -7.645, 0.454], [-7.864, -9.611, 0.454], [-4.718, -7.645, 0.454], [-4.718, -9.611, 0.454], [-4.718, -2.548, 0.454], [-4.718, -4.514, 0.454], [-1.573, -2.548, 0.454], [-1.573, -4.514, 0.454], [-4.718, -5.086, 2.27], [-4.718, -6.978, 2.27], [-1.573, -5.086, 2.27], [-7.864, -6.978, 2.27], [-4.718, -10.184, 2.27], [-1.573, -1.881, 2.27], [-7.864, -10.184, 2.27], [-4.718, -1.881, 2.27], [-6.291, -7.645, 3.178], [-6.291, -9.611, 3.178], [-3.145, -7.645, 3.178], [-3.145, -9.611, 3.178], [-3.145, -2.548, 3.178], [-3.145, -4.514, 3.178], [-6.291, -2.548, 3.178], [-6.291, -4.514, 3.178], [-3.145, -5.086, 4.994], [-3.145, -6.978, 4.994], [-6.291, -5.086, 4.994], [-6.291, -6.978, 4.994], [-3.145, -10.184, 4.994], [-6.291, -1.881, 4.994], [-6.291, -10.184, 4.994], [-3.145, -1.881, 4.994], [-4.718, -7.642, 5.912], [-4.718, -9.603, 5.894], [-7.864, -7.647, 5.898], [-7.864, -9.608, 5.896], [-1.573, -2.546, 5.898], [-1.573, -4.505, 5.892], [-4.718, -2.547, 5.911], [-4.718, -4.51, 5.894], [-7.863, -5.078, 7.706], [-4.718, -5.084, 7.711], [-4.718, 0.009, 7.713], [-1.572, 0.026, 7.711], [-7.863, -6.974, 7.716], [-1.572, -1.872, 7.717], [-4.718, -1.888, 7.739], [-4.718, -6.984, 7.741], [-3.121, -2.55, 8.632], [-6.315, -2.551, 8.633], [-3.145, -4.506, 8.594], [-6.29, -4.507, 8.596], [-6.293, -9.605, 8.6], [-3.143, -9.604, 8.601], [-6.316, -7.649, 8.634], [-3.12, -7.649, 8.635], [-3.115, -5.069, 10.422], [-6.32, -5.073, 10.426], [-3.168, 0.028, 10.433], [-6.267, 0.027, 10.434], [-6.324, -6.968, 10.485], [-3.115, -1.87, 10.484], [-6.32, -1.87, 10.484], [-3.112, -6.966, 10.487], [-4.718, -7.747, 11.077], [-4.717, -2.654, 11.092], [-1.574, -2.581, 11.56], [-1.572, -4.495, 11.285], [-4.717, -4.505, 11.309], [-4.718, -9.584, 11.294], [-7.863, -9.624, 11.323], [-7.862, -7.682, 11.589], [-3.098, -4.93, 13.181], [-6.32, -4.831, 13.2], [-6.275, -9.986, 13.21], [-3.16, -9.978, 13.213], [-4.684, -8.803, 16.434], [-4.759, -1.102, 16.372], [-1.605, -2.458, 15.32], [-4.709, -5.07, 16.506], [-7.829, -7.351, 15.22], [-1.557, -0.852, 19.152], [-4.712, -2.951, 19.416], [-1.567, -4.89, 18.52], [-4.715, -6.975, 19.688], [-7.866, -8.786, 18.79], [-1.613, -3.056, 21.924], [-4.753, -4.684, 22.461], [-7.876, -6.849, 21.859], [-4.754, -9.092, 22.696], [-4.747, -0.593, 21.998]]}}, {"contact_face": "(211)", "contact_strains_percent": [2.1, -4.1], "area_angstrom2": 64.1, "formula": "Al35Ga36N72Na26", "electron_barrier_eV": 1.53, "hole_barrier_eV": 2.65, "interface_energy_J_per_m2": 1.31, "rough_electron_barrier_at_the_opposite_face_eV": 1.98, "k_mesh": [4, 4, 1], "largest_force_eV_per_angstrom": 0.087, "relaxation_settled": true, "thickest_mixed_layer_angstrom": 0.0, "contact_atoms": 26, "contact_atoms_over_3.6_angstrom_from_the_semiconductors": 16, "structure_from_the_learned_potential": {"lattice_angstrom": [[3.145, 5.098, 0.0], [-9.436, 5.098, 0.0], [-0.553, 0.938, 39.391]], "species": ["Na", "Na", "Na", "Na", "Na", "N", "Na", "N", "N", "N", "Al", "Al", "Al", "Ga", "Ga", "Ga", "Ga", "N", "N", "N", "N", "N", "Al", "N", "N", "N", "Al", "Al", "Al", "Ga", "Ga", "Ga", "Ga", "N", "N", "N", "N", "Al", "N", "Al", "N", "Al", "N", "Al", "N", "Ga", "N", "Ga", "N", "Ga", "N", "Ga", "N", "Al", "N", "Al", "N", "Al", "N", "Al", "N", "Ga", "N", "Ga", "N", "Ga", "N", "Ga", "N", "Al", "N", "Al", "N", "Al", "N", "Al", "N", "Ga", "N", "Ga", "N", "Ga", "N", "Ga", "N", "Al", "N", "Al", "N", "Al", "N", "Al", "N", "Ga", "N", "Ga", "N", "Ga", "N", "Ga", "N", "Al", "N", "Al", "N", "Al", "N", "Al", "N", "Ga", "N", "Ga", "N", "Ga", "N", "Ga", "N", "Al", "Al", "Al", "Al", "N", "N", "N", "N", "N", "N", "N", "Ga", "N", "Ga", "Ga", "Ga", "Al", "Al", "Al", "Al", "N", "N", "N", "N", "Ga", "Ga", "N", "N", "N", "N", "Ga", "Ga", "Na", "Na", "Na", "Na", "Na", "Na", "Na", "Na", "Na", "Na", "Na", "Na", "Na", "Na", "Na", "Na", "Na", "Na", "Na", "Na"], "cartesian_positions_angstrom": [[-7.034, 5.112, -15.193], [-4.759, 2.713, -13.373], [-1.414, 2.481, -13.358], [1.612, 3.389, -13.313], [-4.818, 7.577, -13.177], [-3.118, 2.361, -11.698], [-3.17, 4.839, -11.677], [0.012, 3.429, -11.515], [-3.168, 8.26, -11.487], [-6.287, 8.311, -11.473], [0.013, 5.388, -11.134], [-6.326, 4.915, -11.0], [-6.258, 10.022, -10.937], [-1.53, 2.626, -10.549], [1.521, 2.635, -10.544], [-1.597, 7.508, -10.516], [-4.732, 7.588, -10.47], [-4.854, 5.714, -10.415], [-7.873, 5.732, -10.425], [1.693, 5.709, -10.347], [-1.584, 5.632, -10.326], [-4.711, 3.214, -8.707], [-4.692, 5.109, -8.643], [-1.588, 3.179, -8.674], [1.569, 3.204, -8.668], [-4.711, 8.342, -8.667], [-1.599, 5.076, -8.603], [1.566, 5.104, -8.545], [-7.849, 5.134, -8.532], [-3.16, 2.531, -7.75], [-3.127, 7.649, -7.746], [-0.013, 2.556, -7.736], [-6.283, 7.653, -7.736], [-6.271, 5.691, -7.699], [-3.158, 5.688, -7.7], [-0.01, 5.664, -7.687], [0.005, 0.587, -7.685], [-3.148, 5.105, -5.896], [-3.147, 3.207, -5.924], [-0.004, 5.103, -5.882], [-0.0, 3.208, -5.913], [-6.283, 5.105, -5.888], [-3.144, 8.308, -5.921], [0.001, 0.007, -5.874], [-6.292, 8.309, -5.915], [-4.718, 2.55, -4.994], [-1.573, 5.681, -4.994], [-1.573, 2.55, -4.994], [1.573, 5.681, -4.994], [-4.718, 7.647, -4.994], [-4.718, 5.681, -4.994], [1.573, 2.55, -4.994], [-7.864, 5.681, -4.994], [-1.573, 5.109, -3.178], [-1.573, 3.217, -3.178], [1.573, 5.109, -3.178], [1.573, 3.217, -3.178], [-4.718, 5.109, -3.178], [-4.718, 3.217, -3.178], [-7.864, 5.109, -3.178], [-4.718, 8.314, -3.178], [-3.145, 2.55, -2.27], [0.0, 5.681, -2.27], [0.0, 2.55, -2.27], [0.0, 0.584, -2.27], [-3.145, 7.647, -2.27], [-3.145, 5.681, -2.27], [-6.291, 7.647, -2.27], [-6.291, 5.681, -2.27], [0.0, 5.109, -0.454], [0.0, 3.217, -0.454], [0.0, 0.012, -0.454], [-6.291, 8.314, -0.454], [-3.145, 5.109, -0.454], [-3.145, 3.217, -0.454], [-6.291, 5.109, -0.454], [-3.145, 8.314, -0.454], [-1.573, 2.55, 0.454], [1.573, 5.681, 0.454], [1.573, 2.55, 0.454], [-7.864, 5.681, 0.454], [-4.718, 2.55, 0.454], [-1.573, 5.681, 0.454], [-4.718, 7.647, 0.454], [-4.718, 5.681, 0.454], [1.573, 5.109, 2.27], [1.573, 3.217, 2.27], [-7.864, 5.109, 2.27], [-4.718, 8.314, 2.27], [-1.573, 5.109, 2.27], [-1.573, 3.217, 2.27], [-4.718, 5.109, 2.27], [-4.718, 3.217, 2.27], [0.0, 2.55, 3.178], [0.0, 0.584, 3.178], [-6.291, 7.647, 3.178], [-6.291, 5.681, 3.178], [-3.145, 2.55, 3.178], [0.0, 5.681, 3.178], [-3.145, 7.647, 3.178], [-3.145, 5.681, 3.178], [0.0, 0.012, 4.994], [-6.291, 8.314, 4.994], [-6.291, 5.109, 4.994], [-3.145, 8.314, 4.994], [0.0, 5.109, 4.994], [0.0, 3.217, 4.994], [-3.145, 5.109, 4.994], [-3.145, 3.217, 4.994], [1.573, 2.552, 5.894], [-7.864, 5.689, 5.904], [-4.718, 7.646, 5.883], [-4.718, 5.682, 5.907], [-1.572, 2.548, 5.882], [1.573, 5.681, 5.906], [-4.718, 2.553, 5.893], [-1.574, 5.689, 5.901], [-1.574, 5.12, 7.7], [1.576, 5.105, 7.706], [-4.719, 5.106, 7.708], [-7.863, 5.119, 7.704], [-1.572, 3.226, 7.716], [-4.716, 8.322, 7.719], [-4.72, 3.211, 7.746], [1.573, 3.208, 7.748], [0.001, 5.684, 8.602], [-3.148, 5.679, 8.614], [-6.291, 5.68, 8.617], [-3.122, 2.543, 8.599], [0.0, 0.582, 8.617], [-6.265, 7.637, 8.602], [-3.168, 7.637, 8.606], [-0.025, 2.539, 8.604], [0.013, 5.117, 10.407], [-3.157, 5.106, 10.43], [-6.277, 5.113, 10.434], [-6.303, 10.205, 10.433], [-3.112, 3.212, 10.483], [-6.252, 8.31, 10.492], [-3.179, 8.315, 10.497], [-0.038, 3.218, 10.494], [-7.863, 7.531, 11.055], [-1.567, 7.53, 11.069], [-1.572, 5.69, 11.312], [-4.718, 5.646, 11.347], [1.568, 5.642, 11.331], [-7.865, 5.695, 11.326], [-4.72, 7.566, 11.456], [-1.585, 2.465, 11.468], [-0.048, 4.996, 13.115], [-3.128, 5.456, 13.212], [-6.326, 5.235, 13.229], [-0.002, 0.34, 13.224], [-2.083, 2.576, 14.998], [-4.764, 7.718, 15.288], [1.35, 3.901, 16.168], [-1.672, 5.872, 16.696], [-4.922, 4.301, 17.477], [-8.247, 5.773, 17.088], [-1.759, 2.515, 18.645], [-4.83, 7.582, 19.157], [-8.086, 9.344, 19.549], [-1.77, 5.902, 20.148], [-7.655, 5.802, 20.612], [-1.04, 2.573, 22.27], [-4.557, 4.031, 21.54], [-7.016, 9.14, 22.683], [-0.785, 6.004, 23.49], [-4.169, 7.078, 23.107]]}, "structure_relaxed_in_r2scan": {"lattice_angstrom": [[3.145, 5.098, 0.0], [-9.436, 5.098, 0.0], [-0.454, 0.604, 39.19]], "species": ["Na", "Na", "Na", "Na", "Na", "N", "Na", "N", "N", "N", "Al", "Al", "Al", "Ga", "Ga", "Ga", "Ga", "N", "N", "N", "N", "N", "Al", "N", "N", "N", "Al", "Al", "Al", "Ga", "Ga", "Ga", "Ga", "N", "N", "N", "N", "Al", "N", "Al", "N", "Al", "N", "Al", "N", "Ga", "N", "Ga", "N", "Ga", "N", "Ga", "N", "Al", "N", "Al", "N", "Al", "N", "Al", "N", "Ga", "N", "Ga", "N", "Ga", "N", "Ga", "N", "Al", "N", "Al", "N", "Al", "N", "Al", "N", "Ga", "N", "Ga", "N", "Ga", "N", "Ga", "N", "Al", "N", "Al", "N", "Al", "N", "Al", "N", "Ga", "N", "Ga", "N", "Ga", "N", "Ga", "N", "Al", "N", "Al", "N", "Al", "N", "Al", "N", "Ga", "N", "Ga", "N", "Ga", "N", "Ga", "N", "Al", "Al", "Al", "Al", "N", "N", "N", "N", "N", "N", "N", "Ga", "N", "Ga", "Ga", "Ga", "Al", "Al", "Al", "Al", "N", "N", "N", "N", "Ga", "Ga", "N", "N", "N", "N", "Ga", "Ga", "Na", "Na", "Na", "Na", "Na", "Na", "Na", "Na", "Na", "Na", "Na", "Na", "Na", "Na", "Na", "Na", "Na", "Na", "Na", "Na"], "cartesian_positions_angstrom": [[-6.866, 5.336, -15.386], [-4.756, 2.717, -13.398], [-1.45, 2.515, -13.384], [1.56, 3.348, -13.332], [-4.789, 7.848, -13.273], [-3.124, 2.373, -11.686], [-3.176, 4.866, -11.698], [0.003, 3.434, -11.491], [-3.165, 8.276, -11.483], [-6.295, 8.312, -11.477], [0.008, 5.385, -11.133], [-6.321, 4.934, -11.01], [-6.265, 10.04, -10.985], [-1.538, 2.63, -10.55], [1.516, 2.64, -10.543], [-1.596, 7.52, -10.52], [-4.734, 7.592, -10.492], [-4.856, 5.719, -10.393], [-7.878, 5.735, -10.424], [1.691, 5.714, -10.343], [-1.584, 5.64, -10.318], [-4.709, 3.218, -8.696], [-4.691, 5.113, -8.636], [-1.588, 3.181, -8.664], [1.571, 3.207, -8.658], [-4.711, 8.343, -8.666], [-1.603, 5.078, -8.603], [1.568, 5.107, -8.55], [-7.852, 5.136, -8.542], [-3.161, 2.53, -7.75], [-3.129, 7.652, -7.751], [-0.012, 2.556, -7.738], [-6.281, 7.652, -7.74], [-6.274, 5.693, -7.694], [-3.156, 5.693, -7.692], [-0.01, 5.666, -7.685], [0.006, 0.588, -7.682], [-3.149, 5.105, -5.898], [-3.146, 3.206, -5.918], [-0.004, 5.104, -5.887], [-0.0, 3.208, -5.908], [-6.284, 5.106, -5.892], [-3.144, 8.309, -5.917], [0.001, 0.007, -5.879], [-6.291, 8.309, -5.911], [-4.718, 2.55, -4.994], [-1.573, 5.681, -4.994], [-1.573, 2.55, -4.994], [1.573, 5.681, -4.994], [-4.718, 7.647, -4.994], [-4.718, 5.681, -4.994], [1.573, 2.55, -4.994], [-7.864, 5.681, -4.994], [-1.573, 5.109, -3.178], [-1.573, 3.217, -3.178], [1.573, 5.109, -3.178], [1.573, 3.217, -3.178], [-4.718, 5.109, -3.178], [-4.718, 3.217, -3.178], [-7.864, 5.109, -3.178], [-4.718, 8.314, -3.178], [-3.145, 2.55, -2.27], [0.0, 5.681, -2.27], [0.0, 2.55, -2.27], [0.0, 0.584, -2.27], [-3.145, 7.647, -2.27], [-3.145, 5.681, -2.27], [-6.291, 7.647, -2.27], [-6.291, 5.681, -2.27], [0.0, 5.109, -0.454], [0.0, 3.217, -0.454], [0.0, 0.012, -0.454], [-6.291, 8.314, -0.454], [-3.145, 5.109, -0.454], [-3.145, 3.217, -0.454], [-6.291, 5.109, -0.454], [-3.145, 8.314, -0.454], [-1.573, 2.55, 0.454], [1.573, 5.681, 0.454], [1.573, 2.55, 0.454], [-7.864, 5.681, 0.454], [-4.718, 2.55, 0.454], [-1.573, 5.681, 0.454], [-4.718, 7.647, 0.454], [-4.718, 5.681, 0.454], [1.573, 5.109, 2.27], [1.573, 3.217, 2.27], [-7.864, 5.109, 2.27], [-4.718, 8.314, 2.27], [-1.573, 5.109, 2.27], [-1.573, 3.217, 2.27], [-4.718, 5.109, 2.27], [-4.718, 3.217, 2.27], [0.0, 2.55, 3.178], [0.0, 0.584, 3.178], [-6.291, 7.647, 3.178], [-6.291, 5.681, 3.178], [-3.145, 2.55, 3.178], [0.0, 5.681, 3.178], [-3.145, 7.647, 3.178], [-3.145, 5.681, 3.178], [0.0, 0.012, 4.994], [-6.291, 8.314, 4.994], [-6.291, 5.109, 4.994], [-3.145, 8.314, 4.994], [0.0, 5.109, 4.994], [0.0, 3.217, 4.994], [-3.145, 5.109, 4.994], [-3.145, 3.217, 4.994], [1.573, 2.552, 5.908], [-7.864, 5.688, 5.896], [-4.718, 7.646, 5.896], [-4.718, 5.683, 5.898], [-1.572, 2.548, 5.895], [1.574, 5.683, 5.897], [-4.719, 2.552, 5.907], [-1.574, 5.688, 5.893], [-1.575, 5.12, 7.704], [1.576, 5.103, 7.709], [-4.72, 5.104, 7.711], [-7.864, 5.12, 7.709], [-1.57, 3.223, 7.717], [-4.717, 8.32, 7.718], [-4.72, 3.206, 7.744], [1.573, 3.205, 7.747], [0.002, 5.686, 8.587], [-3.15, 5.683, 8.601], [-6.289, 5.684, 8.602], [-3.119, 2.544, 8.623], [-0.001, 0.585, 8.604], [-6.264, 7.64, 8.629], [-3.173, 7.64, 8.632], [-0.026, 2.542, 8.634], [0.017, 5.129, 10.407], [-3.163, 5.114, 10.429], [-6.277, 5.125, 10.43], [-6.305, 10.214, 10.436], [-3.108, 3.219, 10.478], [-6.249, 8.317, 10.487], [-3.186, 8.322, 10.494], [-0.039, 3.228, 10.494], [-7.861, 7.554, 11.088], [-1.57, 7.55, 11.078], [-1.572, 5.71, 11.278], [-4.719, 5.652, 11.321], [1.569, 5.656, 11.304], [-7.863, 5.712, 11.3], [-4.727, 7.586, 11.551], [-1.588, 2.489, 11.553], [-0.043, 4.99, 13.119], [-3.122, 5.473, 13.209], [-6.307, 5.122, 13.214], [0.01, 0.388, 13.23], [-2.016, 2.66, 14.959], [-4.873, 7.766, 15.172], [1.285, 4.134, 16.193], [-1.699, 5.994, 16.567], [-4.905, 4.382, 17.344], [-8.224, 5.885, 16.94], [-1.801, 2.562, 18.537], [-4.792, 7.619, 19.008], [-8.041, 9.375, 19.531], [-1.728, 5.936, 19.974], [-7.617, 5.822, 20.431], [-0.972, 2.542, 22.094], [-4.479, 4.086, 21.459], [-7.06, 9.257, 22.623], [-0.844, 5.902, 23.306], [-4.168, 7.335, 22.618]]}}, {"contact_face": "(211)", "contact_strains_percent": [2.1, -4.1], "area_angstrom2": 64.1, "formula": "Al35Ga36N72Na24", "electron_barrier_eV": 1.61, "hole_barrier_eV": 2.57, "interface_energy_J_per_m2": 1.33, "rough_electron_barrier_at_the_opposite_face_eV": 2.01, "k_mesh": [4, 4, 1], "largest_force_eV_per_angstrom": 0.099, "relaxation_settled": true, "thickest_mixed_layer_angstrom": 0.0, "contact_atoms": 24, "contact_atoms_over_3.6_angstrom_from_the_semiconductors": 13, "structure_from_the_learned_potential": {"lattice_angstrom": [[3.145, 5.098, 0.0], [-9.436, 5.098, 0.0], [0.703, 0.229, 37.766]], "species": ["Na", "Na", "Na", "Na", "Na", "Na", "N", "N", "N", "N", "Al", "Al", "Al", "Ga", "Ga", "Ga", "Ga", "N", "N", "N", "N", "N", "Al", "N", "N", "N", "Al", "Al", "Al", "Ga", "Ga", "Ga", "Ga", "N", "N", "N", "N", "Al", "N", "Al", "N", "Al", "N", "Al", "N", "Ga", "N", "Ga", "N", "Ga", "N", "Ga", "N", "Al", "N", "Al", "N", "Al", "N", "Al", "N", "Ga", "N", "Ga", "N", "Ga", "N", "Ga", "N", "Al", "N", "Al", "N", "Al", "N", "Al", "N", "Ga", "N", "Ga", "N", "Ga", "N", "Ga", "N", "Al", "N", "Al", "N", "Al", "N", "Al", "N", "Ga", "N", "Ga", "N", "Ga", "N", "Ga", "N", "Al", "N", "Al", "N", "Al", "N", "Al", "N", "Ga", "N", "Ga", "N", "Ga", "N", "Ga", "N", "Al", "Al", "Al", "Al", "N", "N", "N", "N", "N", "N", "N", "Ga", "N", "Ga", "Ga", "Ga", "Al", "Al", "Al", "Al", "N", "N", "N", "N", "Ga", "Ga", "N", "N", "N", "N", "Ga", "Ga", "Na", "Na", "Na", "Na", "Na", "Na", "Na", "Na", "Na", "Na", "Na", "Na", "Na", "Na", "Na", "Na", "Na", "Na"], "cartesian_positions_angstrom": [[-7.561, 5.257, -14.677], [-4.776, 2.703, -13.392], [-1.41, 2.466, -13.373], [1.593, 3.512, -13.29], [-4.846, 7.459, -13.148], [-3.169, 4.814, -11.664], [-3.122, 2.347, -11.702], [0.005, 3.436, -11.51], [-3.174, 8.261, -11.492], [-6.289, 8.312, -11.478], [0.006, 5.393, -11.122], [-6.325, 4.914, -10.993], [-6.254, 10.029, -10.948], [-1.532, 2.622, -10.551], [1.517, 2.638, -10.546], [-1.603, 7.505, -10.52], [-4.736, 7.594, -10.463], [-4.853, 5.718, -10.416], [-7.872, 5.734, -10.423], [1.693, 5.71, -10.348], [-1.591, 5.633, -10.32], [-4.712, 3.215, -8.711], [-4.691, 5.111, -8.642], [-1.589, 3.177, -8.675], [-4.713, 8.344, -8.663], [1.569, 3.206, -8.669], [-1.602, 5.074, -8.599], [1.568, 5.104, -8.544], [-7.85, 5.137, -8.53], [-3.162, 2.53, -7.752], [-3.127, 7.651, -7.745], [-0.013, 2.557, -7.737], [-6.286, 7.654, -7.736], [-6.271, 5.692, -7.698], [-3.158, 5.69, -7.697], [-0.011, 5.663, -7.688], [0.006, 0.587, -7.683], [-3.148, 5.104, -5.896], [-3.147, 3.206, -5.925], [-0.003, 5.104, -5.882], [-0.001, 3.208, -5.914], [-6.283, 5.106, -5.888], [-3.144, 8.309, -5.921], [0.001, 0.008, -5.874], [-6.291, 8.309, -5.914], [-4.718, 2.55, -4.994], [-1.573, 5.681, -4.994], [-1.573, 2.55, -4.994], [1.573, 5.681, -4.994], [-4.718, 7.647, -4.994], [-4.718, 5.681, -4.994], [1.573, 2.55, -4.994], [-7.864, 5.681, -4.994], [-1.573, 5.109, -3.178], [-1.573, 3.217, -3.178], [1.573, 5.109, -3.178], [1.573, 3.217, -3.178], [-4.718, 5.109, -3.178], [-4.718, 3.217, -3.178], [-7.864, 5.109, -3.178], [-4.718, 8.314, -3.178], [-3.145, 2.55, -2.27], [0.0, 5.681, -2.27], [0.0, 2.55, -2.27], [0.0, 0.584, -2.27], [-3.145, 7.647, -2.27], [-3.145, 5.681, -2.27], [-6.291, 7.647, -2.27], [-6.291, 5.681, -2.27], [0.0, 5.109, -0.454], [0.0, 3.217, -0.454], [0.0, 0.012, -0.454], [-6.291, 8.314, -0.454], [-3.145, 5.109, -0.454], [-3.145, 3.217, -0.454], [-6.291, 5.109, -0.454], [-3.145, 8.314, -0.454], [-1.573, 2.55, 0.454], [1.573, 5.681, 0.454], [1.573, 2.55, 0.454], [-7.864, 5.681, 0.454], [-4.718, 2.55, 0.454], [-1.573, 5.681, 0.454], [-4.718, 7.647, 0.454], [-4.718, 5.681, 0.454], [1.573, 5.109, 2.27], [1.573, 3.217, 2.27], [-7.864, 5.109, 2.27], [-4.718, 8.314, 2.27], [-1.573, 5.109, 2.27], [-1.573, 3.217, 2.27], [-4.718, 5.109, 2.27], [-4.718, 3.217, 2.27], [0.0, 2.55, 3.178], [0.0, 0.584, 3.178], [-6.291, 7.647, 3.178], [-6.291, 5.681, 3.178], [-3.145, 2.55, 3.178], [0.0, 5.681, 3.178], [-3.145, 7.647, 3.178], [-3.145, 5.681, 3.178], [0.0, 0.012, 4.994], [-6.291, 8.314, 4.994], [-6.291, 5.109, 4.994], [-3.145, 8.314, 4.994], [0.0, 5.109, 4.994], [0.0, 3.217, 4.994], [-3.145, 5.109, 4.994], [-3.145, 3.217, 4.994], [1.574, 2.549, 5.882], [-7.864, 5.683, 5.906], [-4.718, 7.65, 5.892], [-4.719, 5.688, 5.901], [-1.573, 2.552, 5.896], [1.572, 5.688, 5.907], [-4.718, 2.548, 5.883], [-1.572, 5.681, 5.909], [-4.718, 5.118, 7.7], [-7.864, 5.106, 7.707], [1.573, 5.12, 7.709], [-1.569, 5.106, 7.712], [1.576, 3.226, 7.714], [-4.718, 3.224, 7.717], [-4.718, 8.308, 7.738], [-1.574, 3.208, 7.75], [-3.145, 5.682, 8.606], [-6.291, 5.68, 8.61], [0.001, 0.584, 8.618], [0.028, 2.541, 8.596], [-0.0, 5.679, 8.629], [-6.308, 7.638, 8.6], [-3.127, 7.641, 8.601], [-3.174, 2.538, 8.607], [-3.138, 5.123, 10.414], [-6.301, 5.106, 10.424], [-6.27, 10.211, 10.435], [-0.01, 5.106, 10.454], [-6.31, 8.32, 10.478], [0.039, 3.214, 10.486], [-3.12, 8.307, 10.483], [-3.192, 3.218, 10.508], [-1.571, 2.43, 11.037], [-4.718, 7.53, 11.097], [-4.718, 5.683, 11.319], [-7.856, 5.67, 11.332], [1.578, 5.696, 11.339], [-1.582, 5.626, 11.35], [-7.846, 7.589, 11.427], [-1.607, 7.547, 11.47], [-3.171, 4.583, 13.083], [-6.236, 5.408, 13.188], [0.045, 0.454, 13.206], [-0.066, 5.557, 13.318], [-3.272, 7.496, 14.631], [-7.264, 8.113, 14.958], [-7.897, 5.325, 16.901], [-4.347, 4.248, 16.592], [-1.318, 2.424, 16.289], [-4.994, 7.266, 18.04], [-1.582, 6.052, 17.938], [1.372, 4.322, 18.204], [-5.744, 4.278, 19.943], [-2.438, 3.054, 19.952], [-8.841, 6.562, 20.245], [-3.026, 6.123, 21.621], [0.4, 5.106, 21.599], [-5.88, 8.296, 21.146]]}, "structure_relaxed_in_r2scan": {"lattice_angstrom": [[3.145, 5.098, 0.0], [-9.436, 5.098, 0.0], [0.778, 0.153, 37.625]], "species": ["Na", "Na", "Na", "Na", "Na", "Na", "N", "N", "N", "N", "Al", "Al", "Al", "Ga", "Ga", "Ga", "Ga", "N", "N", "N", "N", "N", "Al", "N", "N", "N", "Al", "Al", "Al", "Ga", "Ga", "Ga", "Ga", "N", "N", "N", "N", "Al", "N", "Al", "N", "Al", "N", "Al", "N", "Ga", "N", "Ga", "N", "Ga", "N", "Ga", "N", "Al", "N", "Al", "N", "Al", "N", "Al", "N", "Ga", "N", "Ga", "N", "Ga", "N", "Ga", "N", "Al", "N", "Al", "N", "Al", "N", "Al", "N", "Ga", "N", "Ga", "N", "Ga", "N", "Ga", "N", "Al", "N", "Al", "N", "Al", "N", "Al", "N", "Ga", "N", "Ga", "N", "Ga", "N", "Ga", "N", "Al", "N", "Al", "N", "Al", "N", "Al", "N", "Ga", "N", "Ga", "N", "Ga", "N", "Ga", "N", "Al", "Al", "Al", "Al", "N", "N", "N", "N", "N", "N", "N", "Ga", "N", "Ga", "Ga", "Ga", "Al", "Al", "Al", "Al", "N", "N", "N", "N", "Ga", "Ga", "N", "N", "N", "N", "Ga", "Ga", "Na", "Na", "Na", "Na", "Na", "Na", "Na", "Na", "Na", "Na", "Na", "Na", "Na", "Na", "Na", "Na", "Na", "Na"], "cartesian_positions_angstrom": [[-7.525, 5.354, -14.817], [-4.769, 2.729, -13.413], [-1.428, 2.497, -13.392], [1.577, 3.482, -13.312], [-4.826, 7.561, -13.201], [-3.168, 4.854, -11.7], [-3.122, 2.364, -11.694], [0.003, 3.446, -11.491], [-3.171, 8.273, -11.483], [-6.291, 8.316, -11.469], [0.007, 5.394, -11.128], [-6.321, 4.934, -11.021], [-6.258, 10.049, -10.992], [-1.536, 2.632, -10.553], [1.517, 2.642, -10.545], [-1.6, 7.52, -10.524], [-4.734, 7.602, -10.471], [-4.856, 5.724, -10.402], [-7.874, 5.738, -10.42], [1.694, 5.717, -10.344], [-1.586, 5.641, -10.315], [-4.708, 3.22, -8.7], [-4.691, 5.114, -8.64], [-1.589, 3.182, -8.666], [-4.71, 8.346, -8.655], [1.571, 3.209, -8.658], [-1.603, 5.079, -8.602], [1.57, 5.108, -8.551], [-7.851, 5.14, -8.541], [-3.161, 2.531, -7.752], [-3.125, 7.652, -7.748], [-0.013, 2.558, -7.739], [-6.283, 7.654, -7.737], [-6.272, 5.695, -7.694], [-3.157, 5.694, -7.693], [-0.009, 5.666, -7.686], [0.007, 0.59, -7.68], [-3.149, 5.105, -5.898], [-3.147, 3.207, -5.919], [-0.004, 5.104, -5.887], [-0.0, 3.208, -5.909], [-6.284, 5.106, -5.892], [-3.144, 8.31, -5.916], [0.001, 0.008, -5.878], [-6.291, 8.309, -5.909], [-4.718, 2.55, -4.994], [-1.573, 5.681, -4.994], [-1.573, 2.55, -4.994], [1.573, 5.681, -4.994], [-4.718, 7.647, -4.994], [-4.718, 5.681, -4.994], [1.573, 2.55, -4.994], [-7.864, 5.681, -4.994], [-1.573, 5.109, -3.178], [-1.573, 3.217, -3.178], [1.573, 5.109, -3.178], [1.573, 3.217, -3.178], [-4.718, 5.109, -3.178], [-4.718, 3.217, -3.178], [-7.864, 5.109, -3.178], [-4.718, 8.314, -3.178], [-3.145, 2.55, -2.27], [0.0, 5.681, -2.27], [0.0, 2.55, -2.27], [0.0, 0.584, -2.27], [-3.145, 7.647, -2.27], [-3.145, 5.681, -2.27], [-6.291, 7.647, -2.27], [-6.291, 5.681, -2.27], [0.0, 5.109, -0.454], [0.0, 3.217, -0.454], [0.0, 0.012, -0.454], [-6.291, 8.314, -0.454], [-3.145, 5.109, -0.454], [-3.145, 3.217, -0.454], [-6.291, 5.109, -0.454], [-3.145, 8.314, -0.454], [-1.573, 2.55, 0.454], [1.573, 5.681, 0.454], [1.573, 2.55, 0.454], [-7.864, 5.681, 0.454], [-4.718, 2.55, 0.454], [-1.573, 5.681, 0.454], [-4.718, 7.647, 0.454], [-4.718, 5.681, 0.454], [1.573, 5.109, 2.27], [1.573, 3.217, 2.27], [-7.864, 5.109, 2.27], [-4.718, 8.314, 2.27], [-1.573, 5.109, 2.27], [-1.573, 3.217, 2.27], [-4.718, 5.109, 2.27], [-4.718, 3.217, 2.27], [0.0, 2.55, 3.178], [0.0, 0.584, 3.178], [-6.291, 7.647, 3.178], [-6.291, 5.681, 3.178], [-3.145, 2.55, 3.178], [0.0, 5.681, 3.178], [-3.145, 7.647, 3.178], [-3.145, 5.681, 3.178], [0.0, 0.012, 4.994], [-6.291, 8.314, 4.994], [-6.291, 5.109, 4.994], [-3.145, 8.314, 4.994], [0.0, 5.109, 4.994], [0.0, 3.217, 4.994], [-3.145, 5.109, 4.994], [-3.145, 3.217, 4.994], [1.573, 2.55, 5.894], [-7.864, 5.685, 5.896], [-4.719, 7.649, 5.902], [-4.718, 5.688, 5.892], [-1.573, 2.553, 5.91], [1.572, 5.69, 5.897], [-4.717, 2.548, 5.896], [-1.572, 5.683, 5.9], [-4.72, 5.12, 7.702], [-7.866, 5.106, 7.708], [1.572, 5.124, 7.712], [-1.569, 5.107, 7.714], [1.574, 3.226, 7.713], [-4.717, 3.223, 7.719], [-4.72, 8.307, 7.732], [-1.574, 3.209, 7.75], [-3.145, 5.688, 8.59], [-6.293, 5.686, 8.593], [0.002, 0.591, 8.602], [0.031, 2.545, 8.625], [-0.001, 5.689, 8.614], [-6.312, 7.642, 8.622], [-3.13, 7.645, 8.618], [-3.173, 2.547, 8.638], [-3.139, 5.142, 10.413], [-6.309, 5.12, 10.421], [-6.27, 10.222, 10.434], [-0.011, 5.121, 10.45], [-6.318, 8.329, 10.467], [0.047, 3.229, 10.48], [-3.126, 8.319, 10.468], [-3.194, 3.234, 10.515], [-1.564, 2.463, 11.072], [-4.726, 7.561, 11.126], [-4.72, 5.708, 11.283], [-7.857, 5.682, 11.303], [1.577, 5.723, 11.306], [-1.583, 5.646, 11.32], [-7.839, 7.619, 11.523], [-1.628, 7.57, 11.529], [-3.154, 4.521, 13.073], [-6.22, 5.453, 13.191], [0.044, 0.551, 13.202], [-0.082, 5.556, 13.303], [-3.266, 7.497, 14.533], [-7.291, 8.158, 14.828], [-7.887, 5.364, 16.894], [-4.352, 4.223, 16.445], [-1.325, 2.492, 16.134], [-4.972, 7.236, 17.89], [-1.577, 6.015, 17.743], [1.433, 4.356, 18.13], [-5.786, 4.239, 19.742], [-2.457, 3.032, 19.708], [-8.848, 6.605, 20.186], [-3.053, 6.139, 21.389], [0.376, 5.08, 21.487], [-5.897, 8.336, 20.956]]}}], "notes_on_the_results": {"notes": ["the search could add or remove atoms at the chemical potentials given, as if from a reservoir, and the interface energy includes what that gained; had the two crystals been their only source, with pure elements left over or the alloy's proportions shifted, the same cells would give 1.38 J/m², or less if those elements reacted in turn"]}, "run_times": ["structure search with the learned potential PET-MAD, 3 runs (167 to 169 atoms): 424 to 1,049 s each on 16 vCPUs (AMD EPYC, Intel Xeon).", "r²SCAN relaxation in our DFT code, 3 runs (167 to 169 atoms): 170 to 296 s each on 16 vCPUs (AMD EPYC).", "r²SCAN single point in our DFT code (167 atoms): 463 s on 16 vCPUs (AMD EPYC).", "r²SCAN single point in our DFT code, 2 runs (167 to 169 atoms): 124 to 306 s each on 16 vCPUs (AMD EPYC)."]}